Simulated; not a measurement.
{"formula": "ScSb3Te6", "space_group": "R-3m", "property": "self-trapping of a carrier as a small polaron", "of": {"carrier": "hole"}, "method": {"name": "r²SCAN+rVV10 supercell at one k-point, searched from several distortions in PBEsol, with the carrier's self-interaction avoided by taking its energy from an orbital of the distorted, neutral cell and its forces from a run with a twentieth of it", "program": "VASP 6.6.1, with our DFT code for the permittivities", "known_error": "In 34 cases in oxides and halides, of which only three were free holes, it agreed with measurement on whether a carrier traps itself."}, "notes": ["A starting distortion around a single atom was calculated for Te and Sb, and for no other element. A lower state may have been missed, since the starting structures covered three of the four sites of Te.", "Only a few of the crystal's bonds and sites were distorted, so a trap elsewhere isn't ruled out.", "The values leave out spin–orbit coupling.", "The remaining notes are on the crystal's structure and ground state.", "Without spin–orbit coupling, a narrow gap in r²SCAN+rVV10 of a compound of Sb, Te, Hg or Tl can be too wide as well as too narrow."], "structure": {"cell": {"a": 8.486, "c": 31.159}, "sites": [["Sc", "6c", 0, 0, 0.3897], ["Sb", "18h", 0.166, 0.834, 0.9348], ["Te", "3a", 0, 0, 0], ["Te", "6c", 0, 0, 0.2133], ["Te", "9e", 0.5, 0, 0], ["Te", "18h", 0.1575, 0.8425, 0.5524]], "relaxed_in": "r²SCAN+rVV10", "starting_structure": "an ordered model of a disordered alloy, made by putting other elements into a structure from the Materials Project or the Crystallography Open Database and relaxing it with the learned potential PET-OMat"}, "values": {"trapping_energy_eV": 0.0}, "ground_state": {"method": "r²SCAN+rVV10", "program": "our DFT code", "energy_above_hull_meV_per_atom": 8, "magnetic_order": "none"}, "notes_on_the_results": {"notes": ["The supercell has 60 atoms, and its images lie 11.5 Å apart. In that cell, at one mean-value k-point, away from Γ, VASP relaxed six starting distortions with PBEsol, in which none bound the hole, and then the likeliest of them with r²SCAN+rVV10. In r²SCAN+rVV10, at that k-point, the undistorted cell's highest filled orbital is 67% on Te, 22% on Sb and 12% on Sc, counting only what lies within spheres about the atoms.", "No self-trapped hole was found. From the likeliest starting structure it spread too far to count as localised in both functionals, even when the forces that it exerts on the atoms were artificially increased. So the trapping energy is given as 0. A large polaron, wider than the cell, isn't ruled out."]}, "run_times": {"this_property": ["Our DFT code, r²SCAN single point (20 atoms, 16 k-points): 10 s on 4 vCPUs (AMD EPYC).", "Our DFT code, r²SCAN single point (20 atoms, 108 k-points): 12 s on 16 vCPUs (AMD EPYC).", "Our DFT code, r²SCAN single point with band energies, 2 runs (20 atoms, 49 k-points): 12 s (bands at 19 k-points) and 15 s (bands at 39 k-points) on 16 vCPUs (AMD EPYC).", "Our DFT code, r²SCAN DFPT Γ-point phonons, permittivity and Born charges with their ground state (20 atoms, 49 k-points, 196-point k-mesh for the density and further k-points of its own for the field's response): 9.3 min on 16 vCPUs (AMD EPYC).", "pydefect, finite-size charge corrections: 4 s on 4 vCPUs (AMD EPYC)."]}}